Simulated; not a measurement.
{"step": "CH2C(O)CHC(CH)O* → CH2C(O)CHCO* + CH*", "face": "Pt(111)", "about": "Part of a network of reactions for the thermal atomic layer deposition of Pt on itself. The slab was cut from the crystal at rev-vdW-DF2's lattice (a = 3.954 Å), and is 6.8 Å thick, with its lowest 50% of atoms held. In rev-vdW-DF2's tests of this slab with Cl, CO and an adatom, a finer k-mesh than the energies' moved an energy of adsorption by up to 0.02 eV (1.5%), a wider cell (where the site was the same) by 0.03 eV (1.7%), and more held layers by 0.04 eV (2.7%), where the percentages are of those energies' mean size.", "method": "Plane-wave PAW DFT in our DFT code. rev-vdW-DF2 made the structures and vibrations, from starts that learned potentials proposed, and r²SCAN+rVV10, optB88-vdW and RPBE are single points on those structures. optB88-vdW is close kin to rev-vdW-DF2, so their agreement shows little, and RPBE has no dispersion, so it binds large fragments too weakly. A star marks what is adsorbed. Each fragment is alone in its cell on a clean face, where a film that grows is crowded and rough. Energies are electronic, with no zero-point energy unless they say so. The slab is Pt76, with its lowest 38 atoms held, in a cell of 1.29 nm² by 25 Å, with a dipole correction. Its k-mesh is 2×2 shifted for structures and 3×3 shifted for energies, which are extrapolated from a Gaussian smearing of 0.2 eV. Each energy had a search for lower electronic states. rev-vdW-DF2's also tested for a magnet, and the other methods have spin only where it found one. Wavenumbers are with the slab held still, so by the reduced mass the stretch of a bond to one of its atoms is too low, by up to about half where that atom is much the lighter. Reactants and products are each at their lowest found, and apart, from runs that aren't among those timed here. Atoms count as bonded within 1.22 times the sum of their covalent radii plus 0.1 Å, and hollows of different stacking aren't told apart.", "search": "The learned potential PET-MAD began 18 scans and 40 guesses with the bonds half made, and refined the lowest, which it also tried at 24 other places. Another learned potential climbed from 32 copies of the lowest tops. DFT tried 2 of the lowest paths, and a lower one may exist. Moves between sites and conformers are taken to be faster than the step. One calculator jumped between all these structures, which is the likely cause of any warning on its trajectory's energy.", "known_errors": ["Against 15 barriers of small molecules on Ru, Rh, Ir and NiAl, derived from measurements (three are those of functionals that match molecular beams, one of them RPBE), the mean absolute error was 0.41 eV (46% of the mean size) in rev-vdW-DF2, 0.50 (55%) in r²SCAN+rVV10, 0.35 (39%) in optB88-vdW and 0.16 (18%) in RPBE. On average rev-vdW-DF2 put the 7 from the gas 0.56 eV (77%) too low, the 5 splittings on the surface 0.29 eV (31%) too low and the 3 recombinations 0.28 eV (22%) too high. In rev-vdW-DF2, 29 differences between them of over 0.2 eV (0.87 on average) were 58% off, and 86% had the right sign. So rev-vdW-DF2 missed our pass mark (0.2 eV and 25%, with differences under 50% off and 85% right in sign). RPBE met it. Trends between faces are barely tested. No measured case had a halogen, a precursor or a large ligand, or was on Mo or a silicide.", "A random 162 steps were searched again on PET-MAD alone, about three times as hard and from another seed. In rev-vdW-DF2 its top was over 0.1 eV lower (about 14% of a typical barrier) in 24, and that much higher in 11. Only 10 of the lower ones were converged saddles that lead to the products, and those were at most 0.5 eV lower.", "As a test of the program alone, VASP made r²SCAN+rVV10 single points on the same structures for 1099 steps of smaller fragments without spin. Its barriers differed from our DFT code's by a mean 0.004 eV (0.6% of their mean size), and by at most 0.03."], "outcome": "The top is a saddle that was converged on DFT's forces, with a negative curvature along its mode. DFT relaxations from its two sides gave the structures before and after it. Those could stop at 0.05 eV/Å, so either may be a shelf and no true minimum.", "top_above_the_reactants_eV": {"rev-vdW-DF2": 0.82, "r²SCAN+rVV10": 0.81, "optB88-vdW": 0.91, "RPBE": 0.93, "range": "0.12 eV, 14% of their mean size (0.10 eV without RPBE)"}, "reaction_energy_eV": {"rev-vdW-DF2": -0.7, "r²SCAN+rVV10": -0.83, "optB88-vdW": -0.67, "RPBE": -0.7, "range": "0.16 eV, 22% of their mean size (0.16 eV without RPBE)", "signs": "agree"}, "rates": {"about": "By transition-state theory, at kT/h over the highest in free energy of the top and the two sides, with no tunnelling, diffusion or count of equivalent paths. Where two fragments meet, a constant is per site, and is to be multiplied by both coverages. The adsorbate's atoms vibrate harmonically on a rigid slab, with imaginary modes and those under 50 cm⁻¹ raised to that, which understates the entropy of what is loosely bound.", "°C": [200, 300, 400], "forward": {"rev-vdW-DF2_zero_point_change_to_the_top_eV": -0.1, "rev-vdW-DF2_prefactor_over_the_top_at_300_°C_per_s": "5.0e+12", "log10_rate_constant_per_s": {"rev-vdW-DF2": [5.0, 6.4, 7.4], "r²SCAN+rVV10": [5.1, 6.5, 7.5], "optB88-vdW": [4.1, 5.6, 6.8], "RPBE": [3.8, 5.4, 6.5], "range": [1.3, 1.1, 1.0], "range_without_RPBE": [1.0, 0.9, 0.7]}}, "backward": {"rev-vdW-DF2_zero_point_change_to_the_top_eV": -0.04, "rev-vdW-DF2_prefactor_over_the_top_at_300_°C_per_s": "5.2e+12", "log10_rate_constant_per_s": {"rev-vdW-DF2": [-3.1, -0.3, 1.6], "r²SCAN+rVV10": [-4.4, -1.4, 0.8], "optB88-vdW": [-3.7, -0.8, 1.3], "RPBE": [-4.3, -1.3, 0.8], "range": [1.3, 1.1, 0.8], "range_without_RPBE": [1.3, 1.1, 0.8]}}}, "in_rev-vdW-DF2": {"apart": {"CH2C(O)CHC(CH)O*": "C to 2 Pt; C to 1 Pt (×2); O to 1 Pt", "CH2C(O)CHCO*": "C to 1 Pt (×3); O to 1 Pt", "CH*": "C to 3 Pt"}, "along_the_path": {"before": {"eV_against_the_top_on_the_structures_mesh": -0.81, "parting_C1–C3_Å": 1.49, "bonded": "C to 2 Pt; C to 1 Pt (×2); O to 1 Pt"}, "top": {"eV_against_the_top_on_the_structures_mesh": 0.0, "parting_C1–C3_Å": 1.84, "bonded": "C to 3 Pt; C to 1 Pt (×3); O to 1 Pt"}, "after": {"eV_against_the_top_on_the_structures_mesh": -0.89, "parting_C1–C3_Å": 2.61, "bonded": "C to 3 Pt; C to 1 Pt (×3); O to 1 Pt"}}, "at_the_top": {"bonds_to_the_slab_Å": {"C1–Pt(s)": [1.99, 2.11, 2.15], "C3–Pt(s)": [2.26], "C5–Pt(s)": [2.1], "C8–Pt(s)": [2.12], "O11–Pt(s)": [2.15]}, "own_bonds_Å": {"C1–C3": 1.84, "C3–O4": 1.2, "C3–C5": 1.52, "C5–C7": 1.49, "C7–C8": 1.47, "C7–O11": 1.28}, "bader_charge_e": -0.44, "bader_charges_e": {"C1": -0.31, "C3": 0.96, "O4": -1.03, "C5": -0.06, "C7": 0.78, "C8": -0.06, "O11": -1.03}, "work_function_eV": {"clean": 5.95, "with_it": 5.61}, "d_band_centre_of_the_bonded_atoms_when_clean_eV": -2.18, "largest_move_of_a_slab_atom_Å": 0.18, "wavenumbers_cm-1": "512i 117 120 125 214 261 279 315 404 413 435 445 539 555 628 675 692 763 829 895 904 983 993 1001 1115 1238 1358 1407 1668 2937 2987 2993 3069", "structure_Å": "C1 0.00 0.00 1.32; H2 -0.23 0.59 2.22; C3 -0.03 -1.60 2.21; O4 -0.76 -1.63 3.16; C5 1.21 -2.47 2.04; H6 2.07 -2.11 2.63; C7 0.92 -3.93 2.17; C8 1.99 -4.92 2.23; H9 1.68 -5.86 2.70; H10 2.96 -4.55 2.58; O11 -0.30 -4.33 2.14; Pt(s) -0.87 -1.50 0.11; Pt(s) -1.14 1.35 0.08; Pt(s) 1.54 0.26 0.09; Pt(s) 1.81 -2.53 0.03; Pt(s) 2.14 -5.35 0.15; Pt(s) -0.57 -4.30 0.01"}}, "run_times": ["a search for a fragment's poses with the learned potential PET-MAD (87 atoms): 988 s on 16 vCPUs (Intel Xeon).", "a search for a step's saddles with the learned potential PET-MAD (87 atoms): 702 s on 16 vCPUs (AMD EPYC).", "rev-vdW-DF2 search for a saddle and its ends in our DFT code, with the learned potential PET-MAD choosing the steps (87 atoms): 829 s on 16 vCPUs (Intel Xeon).", "rev-vdW-DF2 relaxation of a slab in our DFT code (76 atoms): 85 s on 16 vCPUs (Intel Xeon).", "rev-vdW-DF2 single point on a slab in our DFT code, with a search for lower electronic states, 3 runs (76 to 87 atoms): 26 to 703 s each on 16 vCPUs (AMD EPYC).", "r²SCAN+rVV10 single point on a slab in our DFT code, with a search for lower electronic states, 2 runs (76 to 87 atoms): 201 to 664 s each on 16 vCPUs (AMD EPYC, Intel Xeon).", "optB88-vdW single point on a slab in our DFT code, with a search for lower electronic states, 2 runs (76 to 87 atoms): 106 to 375 s each on 16 vCPUs (AMD EPYC, Intel Xeon).", "RPBE single point on a slab in our DFT code, with a search for lower electronic states, 2 runs (76 to 87 atoms): 88 to 99 s each on 16 vCPUs (AMD EPYC, Intel Xeon).", "searches for saddles and their ends with a learned potential, and not DFT (87 atoms): 12 s on one shared H100.", "rev-vdW-DF2 force constants of an adsorbate by finite differences in our DFT code, 2 runs (87 atoms): 1,105 to 1,164 s each on 16 vCPUs (AMD EPYC)."]}